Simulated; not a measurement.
{"formula": "NiCr2O6", "space_group": "P-1", "property": "effective masses", "method": {"name": "r²SCAN+U without spin–orbit coupling or phonons, as the bare bands' conductivity masses, averaged over each edge's carriers at 300 K", "program": "The DFT code and BoltzTraP2 26.3.1"}, "notes": ["A carrier's mass is the harmonic mean over directions.", "The distance to the next band is the least at one k-point, among the states within 0.1 eV of the edge.", "The moments are held in their order, which a real crystal may have lost at 300 K. Another order, even of nearly the same energy, can halve or double a heavy mass.", "Values are capped at 50 mₑ. A heavier mass is only rough, and the interpolation's noise can make it far too light.", "These masses can depend strongly on the U, and with the same U two codes differed by a quarter in one of our tests. Real carriers in such a crystal may hop as small polarons, which are left out.", "The remaining notes are on the crystal's structure and ground state.", "In our tests on oxides, the gap in r²SCAN with a U missed measured ones by 0.5 eV on average, and was about as often too wide as too narrow.", "r²SCAN+U can choose the wrong magnetic order, or give one to a crystal that really has none."], "caution": "Some of these results are doubtful; see the notes after them.", "values": {"electron_mass_mₑ": 10, "electron_masses_by_direction_mₑ": {"along c": 3.6, "at 10° from [1−10]": "over 50", "at 21° from [110]": "over 50"}, "electron_density_of_states_mass_mₑ": 12, "effective_density_of_conduction_states_at_300_K_per_cm3": 1.1e+21, "distance_to_the_next_conduction_band_of_its_spin_eV": 0.0, "hole_mass_mₑ": 3.0, "hole_masses_by_direction_mₑ": {"at 8° from the normal to the ab plane": 1.7, "at 5° from [110]": 2.5, "at 21° from [1−10]": "over 50"}, "hole_density_of_states_mass_mₑ": 4.2, "effective_density_of_valence_states_at_300_K_per_cm3": 2.2e+20, "distance_to_the_next_valence_band_of_its_spin_eV": 0.05}, "structure": {"cell": {"a": 5.022, "b": 7.146, "c": 9.088, "alpha": 102.76, "beta": 90.58, "gamma": 98.18}, "sites": [["Ni", "1a", 0, 0, 0], ["Ni", "2i", 0.0502, 0.9748, 0.6603], ["Cr", "2i", 0.153, 0.432, 0.2378], ["Cr", "2i", 0.4791, 0.294, 0.5215], ["Cr", "2i", 0.5015, 0.2907, 0.9088], ["O", "2i", 0.1215, 0.1799, 0.1997], ["O", "2i", 0.172, 0.1529, 0.5297], ["O", "2i", 0.1383, 0.5137, 0.7582], ["O", "2i", 0.204, 0.1367, 0.8534], ["O", "2i", 0.3054, 0.4533, 0.4256], ["O", "2i", 0.3205, 0.4438, 0.0623], ["O", "2i", 0.3039, 0.8281, 0.0238], ["O", "2i", 0.3551, 0.8311, 0.6002], ["O", "2i", 0.3872, 0.7015, 0.2857]], "relaxed_in": "r²SCAN+U (U = 2.4 eV on Ni and 1 eV on Cr)", "starting_structure": "a guess, made by putting other elements into another crystal's structure, and relaxing or resizing it with learned potentials"}, "ground_state": {"method": "r²SCAN+U", "program": "dft", "energy_above_hull_meV_per_atom": 108, "magnetic_order": "antiferromagnetic"}, "notes_on_the_results": {"notes": ["Electrons: 3.58 mₑ along c, 81 at 10° from [1−10] and 470 at 21° from [110], with a harmonic mean of 10.2. Their density-of-states mass, with all bands and valleys, is 12.4 mₑ. At the edge's own wavevector, the next band of its spin lies 0.03 eV higher. Among the states within 0.1 eV of the edge, that vertical distance falls to zero.", "Holes: 1.72 mₑ at 8° from the normal to the ab plane, 2.47 at 5° from [110] and 480 at 21° from [1−10], with a harmonic mean of 3.03. Their density-of-states mass, with all bands and valleys, is 4.23 mₑ. At the edge's own wavevector, the next band of its spin lies 0.14 eV lower. Among the states within 0.1 eV of the edge, that vertical distance falls to about 0.05 eV.", "The gap of these bands, 1.36 eV, is well under HSE06's, 2.52, but HSE06 can overstate the gaps of such compounds, so either may be the nearer.", "The magnetic cell is twice as large as the crystal's primitive cell. That folds the bands, so the next band can be the same one, brought from another wavevector."], "on_the_method": {"known_error": "We have no test on magnets or on bands as narrow as its electrons' and holes', whose masses depend strongly on the functional and the U, and whose real carriers often hop as small polarons."}}, "run_times": {"this_property": ["r²SCAN+U single point with band energies, 10 runs (54 atoms, 80 k-points, spin-polarised): from 75 s (bands at 1 k-point) to 5.1 min (bands at 160 k-points) on 16 vCPUs (AMD EPYC), summing to 33 min.", "BoltzTraP2, band interpolation and Boltzmann transport (54 atoms, 26 bands, 570 irreducible k-points): 8 s on 4 vCPUs (Intel Xeon).", "Together these used 8.8 vCPU-hours."]}}